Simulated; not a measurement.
{"formula": "KLuW2O8", "space_group": "C2/c", "property": "relaxed structure and ground state", "method": {"name": "LDA", "program": "dft", "in_general": "The crystal is relaxed with density functional theory in a plane-wave PAW code, using LDA, the local density approximation, with spin. DFT starts from a learned potential's guess (PET-MAD or PET-OMat) where that lies near the starting structure, and from the starting structure too where the guess goes far. A few collinear magnetic orders are tried wherever a moment survives, and the relaxation keeps the starting symmetry unless such an order lowers it. All this is at 0 K, for perfectly ordered crystals, without zero-point energy, spin–orbit coupling, a Hubbard U or long-range dispersion forces.", "caveats": ["Its PAW files were made for PBE, and in tests two programs' LDA formation energies typically differed by 0.01 eV per atom, and by 0.02 in oxides."]}, "values": {"volume_Å3_per_atom": 12.28, "density_g_per_cm3": 8.0, "formation_energy_eV_per_atom": -2.867, "band_gap_eV": 3.35, "least_direct_gap_eV": 3.4, "magnetic_order": "none"}, "structure": {"cell": {"a": 10.462, "b": 10.139, "c": 7.339, "beta": 130.78}, "sites": [["K", "4e", 0, 0.2051, 0.25], ["Lu", "4e", 0, 0.7714, 0.25], ["W", "8f", 0.1997, 0.5012, 0.2348], ["O", "8f", 0.0221, 0.3895, 0.9697], ["O", "8f", 0.1214, 0.086, 0.6834], ["O", "8f", 0.1939, 0.4257, 0.4513], ["O", "8f", 0.2213, 0.1607, 0.1193]], "relaxed_in": "LDA", "starting_structure": "a measured one from the Crystallography Open Database", "before_relaxation": {"space_group": "C2/c", "cell": {"a": 10.591, "b": 10.245, "c": 7.5, "beta": 130.73}, "sites": [["K", "4e", 0, 0.201, 0.25], ["Lu", "4e", 0, 0.7718, 0.25], ["W", "8f", 0.1971, 0.4999, 0.2356], ["O", "8f", 0.0233, 0.3894, 0.9686], ["O", "8f", 0.1266, 0.083, 0.6891], ["O", "8f", 0.1901, 0.4232, 0.4421], ["O", "8f", 0.2212, 0.1588, 0.1218]]}}, "measured": ["Measured at an unlisted temperature: a = 10.591 Å, b = 10.245 Å, c = 7.500 Å and β = 130.73° (Wang et al., Crystal Growth & Design, 2005; COD 4505086). The relaxed volume is 4.4% smaller. In the measured cell, the relaxed fractional coordinates put every atom within 0.06 Å of its measured place."], "notes_on_the_results": {"notes": ["Relaxed KLuW₂O₈: space group C2/c, 24 atoms in the primitive cell, 12.28 Å³ per atom, 8.00 g/cm³", "Neighbours: K has 12 O at 2.72 to 3.37 Å [2 more O at 3.76 Å]. Lu has 8 O (6 at 2.18 to 2.23 and 2 at 2.65 Å). W has 6 O at 1.78 to 2.17 Å [WO₆ octahedron, uneven bonds, angles 73 to 106°]. O1 has 2 W at 1.95 and 2.08 Å, 1 Lu at 2.20 Å and 1 K at 2.90 Å. O2 has 1 W at 1.78 Å, 1 Lu at 2.18 Å and 2 K at 2.81 and 3.37 Å. O3 has 2 W at 1.80 and 2.17 Å (135° apart) and 2 K at 2.72 and 2.77 Å. O4 has 1 W at 1.81 Å, 2 Lu at 2.23 and 2.65 Å and 1 K at 3.06 Å. The shortest W–W distance is 3.24 Å, Lu–W 3.49 Å, K–W 3.61 Å, K–Lu 3.68 Å and Lu–Lu 3.99 Å.", "Formation energy: −2.867 eV per atom, from bcc K (space group Im-3m), hcp Lu (space group P6_3/mmc), bcc W (space group Im-3m) and O₂ molecules.", "Magnetism: no moments survive from a start with parallel spins.", "Band gap (LDA): 3.35 eV, indirect, from a point near k = (0.28, 0.11, −0.19) to a point near k = (0, 0.65, 0). The least direct gap is 3.40 eV, at a point near k = (0.07, 0.41, −0.06). Here k is in the reciprocal axes of the conventional cell."]}, "run_times": {"this_calculation": ["LDA single point, 2 runs (24 atoms): 13 s (32 k-points, spin-polarised) and 17 s (5×5×5 k-mesh) on 4 vCPUs (AMD EPYC).", "LDA relaxation (24 atoms, 32 k-points, 8 steps): 8 s on 16 vCPUs (AMD EPYC).", "LDA single point with band energies (24 atoms, 32 k-points, bands at 78 k-points): 14 s on 16 vCPUs (Intel Xeon).", "LDA single point with band energies, 2 runs (24 atoms, 32 k-points): 10 s (bands at 30 k-points) and 13 s (bands at 34 k-points) on 4 vCPUs (AMD EPYC).", "Together these used 9.4 vCPU-minutes."]}}